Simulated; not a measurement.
{"formula": "Ti3Cu2In2", "space_group": "Cmmm", "property": "magnetic moments under pressure", "method": {"name": "r²SCAN, from cells of slightly less and more volume with the shape and atoms relaxed, at 0 K", "program": "dft", "known_error": "In our tests of r²SCAN on three strongly magnetic metals, the net moment's fall with pressure was within 12% of the measured one in two of them, but three times too small in YFe₂, and in 29 crystals whose d ln m/d ln V was 1 or more, another meta-GGA found no magnetic order in half, and typically differed by a factor of two in the rest."}, "notes": ["The remaining notes are on the crystal's structure and ground state.", "r²SCAN can give a metal moments that are too large, or that the real one lacks, and can choose the wrong order."], "values": {"log_moment_slope_with_log_volume": 1.16, "hydrostatic_bulk_modulus_GPa": 112}, "structure": {"cell": {"a": 4.241, "b": 18.98, "c": 2.915}, "sites": [["Ti", "2a", 0, 0, 0], ["Ti", "4i", 0, 0.1637, 0], ["Cu", "4j", 0, 0.2812, 0.5], ["In", "4j", 0, 0.4192, 0.5]], "relaxed_in": "r²SCAN", "starting_structure": "a calculated one from the Alexandria database"}, "ground_state": {"method": "r²SCAN", "program": "dft", "energy_above_hull_meV_per_atom": 52, "magnetic_order": "antiferromagnetic"}, "notes_on_the_results": {"notes": ["With 2% less and more volume (steps of 0.02 in ln V), and the shape and atoms relaxed, in the same magnetic order, the pressure changes by +2.34 and −2.13 GPa, which is a bulk modulus of 112 GPa. Each 1% of volume changes a by 0.33%, b by 0.30% and c by 0.37%.", "The integral of the spin density's size, which is 0.51 μB per atom, changes by −2.24% when squeezed and by +2.39% when stretched, so d ln m/d ln V is 1.16."]}, "run_times": {"this_property": ["r²SCAN relaxation in a fixed cell, 9 runs (14 atoms, 360 k-points, spin-polarised): from 27 s (1 step) to 44 s (3 steps) on 16 vCPUs (AMD EPYC), summing to 5.4 min."]}}